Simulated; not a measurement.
{"formula": "Fe2CoSi", "space_group": "F-43m", "property": "relaxed structure and ground state", "method": {"name": "r²SCAN+D4", "program": "dft", "in_general": "The crystal is relaxed with density functional theory in a plane-wave PAW code, using r²SCAN+D4, with spin. That is r²SCAN, a meta-GGA functional, with the D4 correction for dispersion forces. DFT starts from a learned potential's guess (PET-MAD or PET-OMat) where that lies near the starting structure, and from the starting structure too where the guess goes far. A few collinear magnetic orders are tried wherever a moment survives, and the relaxation keeps the starting symmetry unless such an order lowers it. All this is at 0 K, for perfectly ordered crystals, without zero-point energy, spin–orbit coupling or a Hubbard U. D4 adds an attraction between pairs of atoms, whose strength goes by their elements, their numbers of neighbours and their estimated charges, and a term for triples. For many elements the pairs' strength can change abruptly with the number of neighbours, which put steps of up to 40 meV per atom in the energies of their measured crystals as we scaled the cells. Such steps turned up with Be, Na, Mg, K, Ca, Cr, Mn, Fe, Co, Ni, Rb, Sr, Tc, Ru, Pd, In, Sn, Cs, Ba, Eu, Re, Os, Tl and Pb, though seldom with some of them. Smaller ones, of up to about 7 meV per atom, also turned up with some of the other elements, most often Mo and W.", "caveats": ["In our tests, without D4, r²SCAN made most magnetic metals' net moments too large, a few by over half. A weak moment can be several times too large, and even a large one may not be real.", "r²SCAN puts the magnetic metals Cr, Fe and Co too low in energy beside many of their compounds, so one that has been made can seem unstable, most of all where that element is among its competing phases. In our tests, the formation energies of CoSb, Co₂P, Zr₂Co, HfCo₂, FeGe, FeSi and Cr₃Si lay about 0.1 to 0.2 eV per atom above measured ones, but those of Pt's alloys with Cr or Fe (CrPt₃, FePt, FePt₃ and Fe₃Pt) lay about as far below."]}, "notes": ["r²SCAN puts the magnetic metals Cr, Fe and Co too low in energy beside many of their compounds, so one that has been made can seem unstable, most of all where that element is among its competing phases. In our tests, the formation energies of CoSb, Co₂P, Zr₂Co, HfCo₂, FeGe, FeSi and Cr₃Si lay about 0.1 to 0.2 eV per atom above measured ones, but those of Pt's alloys with Cr or Fe (CrPt₃, FePt, FePt₃ and Fe₃Pt) lay about as far below.", "In our tests, without D4, r²SCAN made most magnetic metals' net moments too large, a few by over half. A weak moment can be several times too large, and even a large one may not be real.", "The dispersion term of r²SCAN+D4 can change abruptly with an atom's number of neighbours. As we scaled measured crystals' cells, this put steps of up to 39 meV per atom in the energies of some with Fe, and of up to 9 meV per atom in the energies of some with Co. We didn't check this crystal or its elements' references for such a step. One could make its cell and energy wrong."], "values": {"volume_Å3_per_atom": 10.68, "density_g_per_cm3": 7.72, "formation_energy_eV_per_atom": -0.342, "band_gap_eV": 0.0, "magnetic_order": "ferromagnetic", "net_spin_moment_μB_per_formula_unit": 5.19, "largest_atomic_spin_moment_μB": 2.8}, "structure": {"cell": {"a": 5.55}, "sites": [["Fe", "4a", 0, 0, 0], ["Fe", "4c", 0.25, 0.25, 0.25], ["Co", "4b", 0.5, 0.5, 0.5], ["Si", "4d", 0.75, 0.75, 0.75]], "relaxed_in": "r²SCAN+D4", "starting_structure": "a calculated one from the Materials Project", "before_relaxation": {"space_group": "F-43m", "cell": {"a": 5.559}, "sites": [["Fe", "4a", 0, 0, 0], ["Fe", "4c", 0.25, 0.25, 0.25], ["Co", "4b", 0.5, 0.5, 0.5], ["Si", "4d", 0.75, 0.75, 0.75]]}}, "notes_on_the_results": {"notes": ["Relaxed Fe₂CoSi: space group F-43m, 4 atoms in the primitive cell, 10.68 Å³ per atom, 7.72 g/cm³", "Neighbours: Fe1 has 4 Si at 2.40 Å, 4 Fe at 2.40 Å and 6 Co at 2.77 Å. Fe2 has 4 Co at 2.40 Å, 4 Fe at 2.40 Å and 6 Si at 2.77 Å. Co has 10 Fe (4 at 2.40 and 6 at 2.77 Å) and 4 Si at 2.40 Å. Si has 10 Fe (4 at 2.40 and 6 at 2.77 Å) and 4 Co at 2.40 Å. The shortest Co–Co distance is 3.92 Å and Si–Si 3.92 Å.", "Formation energy: −0.342 eV per atom, from ferromagnetic bcc Fe (space group Im-3m), ferromagnetic fcc Co (space group Fm-3m; r²SCAN+D4 puts this form 26 meV per atom lower than hcp Co) and Si (space group Fd-3m).", "Magnetism: ferromagnetic, with a net moment of 5.19 μB per formula unit (μ₀M = 1.416 T). The moments within atomic spheres, whose radii are about 0.4 of each atom's shortest bond and so grow with it, are Fe1 1.54, Fe2 2.80, Co 1.18, Si −0.06 μB.", "This is the lowest state found from 17 collinear starts. On the structure relaxed from parallel spins, rougher runs with fewer k-points give the states these energies in meV per Fe or Co atom, by the share of pairs that are opposed: parallel, 0; 1/4 of Fe1–Fe2 at 2.40 Å and 1/3 of Co–Fe1 at 2.77 Å, +118; 1/4 of Fe1–Fe2 at 2.40 Å and half of Co–Fe1 at 2.77 Å, +137; all of Fe1–Fe2 at 2.40 Å and all of Co–Fe1 at 2.77 Å (0.9 μB on Co), +367. With each relaxed and with the full k-points, the best other state of short period lies 131 meV per Fe or Co atom higher. An order that turns over less often, as with two layers up and two down, or unevenly, as with one spin in four, lies closer to parallel spins, at +106 meV per Fe or Co atom with the full k-points, but isn't counted as the best other state. The list leaves out further states, from +219 up.", "Band gap (r²SCAN+D4): none, so it is a metal. The density of states at the Fermi level, averaged over about 0.1 eV, is 0.51 per eV per atom. Its spin polarisation is 7%, in favour of the minority spin. It isn't a half-metal: the minority spin has a gap of 0.33 eV, but the Fermi level lies 0.17 eV below it."]}, "run_times": {"this_calculation": ["The learned potential PET-OMat, first guess at the structure, which DFT may not use (4 atoms): 11 s on 4 vCPUs (AMD EPYC).", "r²SCAN+D4 single point, 11 runs: from 3 s (4 atoms, 9×9×9 k-mesh, light settings) to 19 s (8 atoms, 432 k-points, spin-polarised, light settings) on 4 vCPUs (AMD EPYC), summing to 1.8 min.", "r²SCAN+D4 single point, 3 runs (spin-polarised): from 10 s (8 atoms, 1,323 k-points) to 49 s (16 atoms, 500 k-points) on 16 vCPUs, summing to 79 s.", "r²SCAN+D4 relaxation (4 atoms, 1,024 k-points, spin-polarised, 6 steps): 15 s on 4 vCPUs (AMD EPYC).", "r²SCAN+D4 relaxation, 4 runs (spin-polarised): from 7 s (4 atoms, 17×17×17 k-mesh, 5 steps) to 45 s (16 atoms, 210 k-points, 7 steps) on 16 vCPUs (AMD EPYC), summing to 88 s.", "r²SCAN+D4 single point, 7 runs (spin-polarised, light settings): from 18 s (4 atoms, 9×9×9 k-mesh) to 5.9 min (8 atoms, 512 k-points) on 4 vCPUs (AMD EPYC), summing to 15 min.", "r²SCAN+D4 single point (8 atoms, 512 k-points, spin-polarised, light settings): 74 s on 16 vCPUs (AMD EPYC).", "r²SCAN+D4 single point with band energies, 3 runs (4 atoms, 17×17×17 k-mesh, spin-polarised): from 15 s (bands at 11 k-points) to 21 s (bands at 177 k-points) on 4 vCPUs (AMD EPYC), summing to 51 s.", "Together these used 2.3 vCPU-hours."]}}